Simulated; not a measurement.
{"formula": "BaZrO3", "space_group": "Pm-3m", "property": "point defect", "of": {"defect": "interstitial Ba"}, "method": {"name": "r²SCAN supercell at one k-point, searched from several starting structures in PBEsol, relaxed in VASP, given its energies by single points in our DFT code, corrected for its size, and set against HSE06's band edges", "program": "VASP 6.6.1 for the supercells' structures, with our DFT code for their energies, our DFT code for the band edges and the permittivity, and pydefect 0.10.1 for the correction", "known_error": "This sort of defect wasn't checked systematically, but donors' levels deeper than 0.1 eV were 0.4 eV from measured ones on average, and anion vacancies' 0.6 eV; formation energies were 0.5 eV off for Schottky and Frenkel pairs, nearly all in halides, and a like calculation of neutral oxygen vacancies was 0.8 eV off. All those tests but the oxygen vacancies' had VASP's energies for the supercells, and not our DFT code's. The cells weren't relaxed again in our DFT code, which would usually change the energies only slightly."}, "notes": ["Charges from +2 to 0 were calculated, in a supercell of 60 atoms whose images lie 10.3 Å apart. There, at one mean-value k-point, away from Γ, VASP relaxed seven defect structures with PBEsol, and then, with r²SCAN, the best at each charge that the defect held. A relaxation stops, often at its first step in the second functional, once it is predicted to gain under 4 meV more in the first or 8 meV in the second, and that gain is counted. One that runs out of steps may have up to 50 meV left. The size correction (after Kumagai and Oba) uses a static permittivity of 54.", "Only its likeliest places were calculated, so a lower one may have been missed. Only the nearest neighbours are listed, so longer bonds may be left out. HSE06 often makes so wide a gap too narrow, by a few tenths of an eV or, in the widest, by over 2 eV, so levels may lie further from one edge or both than is given, and one just inside the true gap may be missed. The edges' error also passes into the formation energies of charged states, and of those with a shallow or localised carrier.", "The remaining notes are on the crystal's structure and ground state.", "The gap in r²SCAN is typically 20 to 30% too narrow, by our tests."], "caution": "Some of these results are doubtful; see the notes after them.", "structure": {"cell": {"a": 4.205}, "sites": [["Ba", "1a", 0, 0, 0], ["Zr", "1b", 0.5, 0.5, 0.5], ["O", "3c", 0, 0.5, 0.5]], "relaxed_in": "r²SCAN", "starting_structure": "a measured one from the Crystallography Open Database"}, "values": {"host_band_gap_eV": 4.69, "stable_charges": null, "transition_levels": [{"charges": "+2/+1", "above_valence_band_eV": null, "below_conduction_band_eV": null}], "formation_energy_with_fermi_level_at_valence_band_top_eV": {"+2": -0.59, "+1": null}, "formation_energy_with_fermi_level_in_mid_gap_eV": 4.1, "growth_for_these_energies": {"favours_the_defect": "most", "chemical_potentials_from_elements_at_0_K_eV": {"Ba": 0.0}, "in_equilibrium_with": ["elemental Ba"]}, "opposite_growth": {"chemical_potentials_from_elements_at_0_K_eV": {"Ba": -5.65}, "in_equilibrium_with": ["O₂ gas at 1000 K and 1 bar", "solid ZrO₂ from the Materials Project"], "adds_to_formation_energy_eV": 5.65}}, "ground_state": {"method": "r²SCAN", "program": "our DFT code", "energy_above_hull_meV_per_atom": 0, "magnetic_order": "none"}, "notes_on_the_results": {"notes": ["Aligned by the mean electrostatic potential, HSE06's valence-band top lies 0.72 eV below r²SCAN's, and its conduction-band bottom 0.28 eV above r²SCAN's, whose gap is 3.68 eV with the supercell's settings. Unless it is said below, a deep level stays put while those edges move, so its depth changes by that edge's shift.", "The formation energies and levels are from single points in our DFT code with r²SCAN, at the same k-point, on the structures that VASP relaxed: the perfect cell's and the defect's at charges of +2, +1 and 0. The elements' energies are our DFT code's too, as the chemical potentials are. The structures, the spins, the orbitals that decide which states count and the trapped electron's binding are VASP's. So are r²SCAN's own gap and band edges above.", "The level (+2/+1) isn't settled: at a charge of +1, the search for a trapped electron found only one that has at most a quarter of its orbital on any one atom, and whose depth this method can't give. Such a carrier can still be a small polaron that one atom shares with its neighbours. By r²SCAN or r²SCAN+rVV10, with the self-interaction taken out, most that we examined had over two thirds of their orbital on seven atoms. Whatever that state's energy, the charges +2 and 0 cross 4.46 eV above the valence-band top and 0.23 eV below the conduction-band bottom.", "At a charge of +2, it has 4 O at 2.45 Å and 1 Ba at 2.73 Å, and one Ba atom has moved 1.4 Å away from it. At a charge of 0, it has 4 O at 2.51 Å, 2 Ba at 2.89 Å and 4 Zr at 3.03 Å, and 2 Ba atoms have moved 0.8 Å away from it.", "No run was made at a negative charge, since the search stops where PBEsol shows no level of the defect's own for more electrons, so such a state isn't ruled out.", "These further numbers aren't settled. A state at a charge of +1 isn't counted, since a carrier might trap itself more deeply. If it is counted, then by r²SCAN's own states, at +2, +1 and 0, (+2/+1) lies 0.31 eV below the conduction-band bottom, and (+1/0) lies 0.15 eV below the conduction-band bottom. At a charge of +1 the search for a trapped electron found one that is bound by 0.50 eV, but only 20% of it lies on its leading atom. The distortion that traps the electron costs 0.65 eV, so that its light would peak at 3.54 eV.", "Whether a charge more negative than +1 is stable isn't known, since that turns on an energy that this method can't give.", "These numbers aren't settled, and are only for information. The charges that came out stable are +2 and 0. With the Fermi level at the valence-band top, the formation energy came out at 4.09 eV or less at a charge of +1 and 8.34 eV at 0. A bound isn't a run's energy, but that of the next charge with a weakly bound carrier added. Counted from the valence-band top, the runs put the level (+2/0) at 4.46 eV.", "O₂ is taken as no richer than at 1000 K and 1 bar, and all else is at 0 K. With the Fermi level less than 0.29 eV above the valence-band top its energy is below zero, so it would form until it had pushed the Fermi level back."]}, "run_times": {"this_property": ["Our DFT code, r²SCAN single point, 5 runs: from 2 s (5 atoms, 128 k-points) to 53 s (61 atoms, 1 k-point, charged cell) on 4 vCPUs, summing to 1.8 min.", "Our DFT code, HSE06 single point with band energies (5 atoms, 5×5×5 k-mesh, bands at 1 k-point): 8 s on 16 vCPUs (AMD EPYC).", "Our DFT code, r²SCAN single point with band energies (5 atoms, 256 k-points, bands at 4 k-points): 4 s on 4 vCPUs (AMD EPYC).", "Our DFT code, r²SCAN DFPT Γ-point phonons, permittivity and Born charges with their ground state (5 atoms, 128 k-points, 128-point k-mesh for the density and further k-points of its own for the field's response): 17 s on 4 vCPUs (AMD EPYC).", "pydefect, finite-size charge corrections, 10 runs: 2 to 4 s each on 4 vCPUs (AMD EPYC), summing to 28 s.", "Its runs, timed or not, include those on the perfect crystal, and any on an element, but not those behind its hull of competing phases."]}}